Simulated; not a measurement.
{"formula": "Hf3Zr3MnTe2", "space_group": "P-62m", "property": "electric field gradients and quadrupole couplings", "method": {"name": "r²SCAN", "program": "dft", "known_error": "In our tests on 74 crystals, none a known magnet or with a U, 83 quadrupole couplings lay typically 10% from the measured ones, but small ones can be far off, and in four salts with nearly degenerate d orbitals Fe's Mössbauer splittings were mostly 1.6 to 3 times too large."}, "notes": ["The gradients are for atoms at rest. Vzz is the tensor's principal value of largest size. A coupling is the size of eQVzz/h, for the isotope's tabulated quadrupole moment Q (Stone, IAEA, INDC(NDS)-0833, 2021).", "Spin–orbit coupling is left out, which can move the gradients at and beside Hf and Te. In our tests it moved some heavy elements' by next to nothing, and Bi's in Bi₂Se₃ by over half.", "The gradients are those of the magnetic state, whose order, uneven filling of the orbitals or slight distortion can give a site a gradient or an asymmetry that the structure's symmetry forbids. Where it makes a site's atoms differ, the largest is given. An NQR line leaves out the hyperfine field of that order, which would split it.", "The remaining notes are on the crystal's structure and ground state.", "r²SCAN can give a metal moments that are too large, or that the real one lacks, and can choose the wrong order."], "caution": "Some of these results are doubtful; see the notes after them.", "values": {"sites": {"Hf": {"Vzz_1e21_V_per_m2": -21.4, "asymmetry": 0.79, "isotope": "177Hf", "quadrupole_coupling_size_MHz": 1741, "highest_NQR_line_MHz": 348}, "Zr": {"Vzz_1e21_V_per_m2": -2.88, "asymmetry": 0.19, "isotope": "91Zr", "quadrupole_coupling_size_MHz": 12.3, "highest_NQR_line_MHz": 3.65}, "Mn": {"Vzz_1e21_V_per_m2": 0.16, "asymmetry": 0.0, "Vzz_axis": "along c", "isotope": "55Mn", "quadrupole_coupling_size_MHz": 1.24, "highest_NQR_line_MHz": 0.372}, "Te": {"Vzz_1e21_V_per_m2": -6.57, "asymmetry": 0.0}}}, "structure": {"cell": {"a": 7.752, "c": 3.655}, "sites": [["Hf", "3f", 0.4022, 0, 0], ["Zr", "3g", 0.7564, 0, 0.5], ["Mn", "1a", 0, 0, 0], ["Te", "2d", "1/3", "2/3", 0.5]], "relaxed_in": "r²SCAN", "starting_structure": "a calculated one from the Open Quantum Materials Database"}, "ground_state": {"method": "r²SCAN", "program": "dft", "energy_above_hull_meV_per_atom": 99, "magnetic_order": "ferromagnetic"}, "notes_on_the_results": {"notes": ["At Mn, a coarser mesh of k-points changes the gradient by 23%.", "By Löwdin's projections, Mn's d orbitals hold 5.79 electrons, and dxy + dx²−y² − (dxz + dyz)/2 − dz² is −0.13, with z along the axis of Vzz. These counts move charge from anions to cations, so they compare only between sites with like neighbours, and to about 0.03 electron. A positive imbalance makes Vzz more positive, but uneven p orbitals, which aren't counted, often outweigh it.", "At Hf, Zr and Te, a coarser mesh of k-points may change the gradient by up to a quarter, or by 0.04 × 10²¹ V/m² where it is small.", "The remaining notes are on the crystal's structure and ground state.", "Another structure of this formula, one from OQMD in space group P-62m too but with its atoms arranged differently, lies 94 meV per atom below the crystal."]}, "run_times": {"this_property": ["r²SCAN single point with electric field gradients, 2 runs (9 atoms, spin-polarised): 2.1 min (1,088 k-points) and 2.7 min (2,662 k-points) on 16 vCPUs (Intel Xeon).", "r²SCAN single point (9 atoms, 672 k-points, spin-polarised): 4.5 min on 4 vCPUs (Intel Xeon).", "Together these used 94 vCPU-minutes."]}}